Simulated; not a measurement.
{"formula": "EuRh2GeSi", "space_group": "I4mm", "property": "magnetic ground state among collinear orders", "method": {"name": "r²SCAN", "program": "dft", "known_error": "On compounds whose moments are Eu's in our tests, it told rightly whether a magnet has a net moment or is an antiferromagnet in 40 of 65, gave a net moment to 25 of the 51 antiferromagnets, and gave moments to all 6 that have no magnetic order. Its competing phases and elements may have used any of our builds. Put on one zero, their energies agreed within 0.13 meV per atom in nine of ten, but about one magnetic run in fifty ended in another state."}, "notes": ["The moments are spins alone, and a site's is that within a sphere whose radius is about 0.4 of its atom's shortest bond.", "The polarisation is averaged over about 0.1 eV.", "Eu's filled 4f levels lie too high, and can add states of one spin at the Fermi level, so the polarisation may be far too large.", "r²SCAN puts Eu's filled 4f levels too high, which narrows the gap of a compound of divalent Eu or closes it, and its volume can be 5% too small. It also binds trivalent Eu too weakly, by about 0.6 eV for each Eu atom beyond its usual error, in our test against measurement.", "r²SCAN can choose the wrong magnetic order in a metal."], "caution": "Some of these results are doubtful; see the notes after them.", "values": {"magnetic_order": "ferromagnetic", "kind_of_order_is_decided_in_this_method": false, "net_moment_μB_per_formula_unit": 6.97, "magnetisation_T": 0.92, "site_moments_μB": {"Eu": 6.74}, "spin_polarisation_at_fermi_level_percent": 44, "list_of_orders": [{"order": "parallel spins", "energy_meV_per_magnetic_atom": 0}, {"order": "spins opposed in none of the Eu–Eu pairs at 4.12 Å and all at 5.97 Å", "energy_meV_per_magnetic_atom": 2.0}, {"order": "spins opposed in all of the Eu–Eu pairs at 4.12 Å and half at 5.97 Å", "energy_meV_per_magnetic_atom": 3.6}, {"order": "spins opposed in half of the Eu–Eu pairs at 4.12 Å and half at 5.97 Å", "energy_meV_per_magnetic_atom": 9.3}]}, "structure": {"cell": {"a": 4.123, "c": 10.42}, "sites": [["Eu", "2a", 0, 0, 0], ["Rh", "4b", 0, 0.5, 0.245], ["Ge", "2a", 0, 0, 0.3752], ["Si", "2a", 0, 0, 0.6334]], "relaxed_in": "r²SCAN", "starting_structure": "a calculated one from the Open Quantum Materials Database"}, "ground_state": {"method": "r²SCAN", "program": "dft", "energy_above_hull_meV_per_atom": 0}, "notes_on_the_results": {"notes": ["By their coarse meshes of k-points, the list's energies can be several meV off.", "The magnetic order is undecided, since the lowest states are too close to rank with confidence. One of them has opposed spins and no net moment, and the values are for another.", "This is the lowest state found from four collinear starts. The list's distances and energies, per Eu, are from rougher runs with fewer k-points, on the structure relaxed from parallel spins. With the full k-points, and relaxed only where that promised a gain, the best other state lies 3.5 meV per Eu higher."]}}